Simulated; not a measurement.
{"formula": "URhGa5", "space_group": "P4/mmm", "property": "magnetic ground state among collinear orders", "method": {"name": "r²SCAN", "program": "dft", "known_error": "On compounds of Ce, Yb and the actinides in our tests, it told rightly whether a magnet has a net moment or is an antiferromagnet in 29 of 41, and gave moments to 30 of 43 that have no magnetic order."}, "notes": ["The moments are spins alone, and a site's is that within a sphere whose radius is about 0.4 of its atom's shortest bond.", "The values with spin–orbit coupling rest on a further run, with no atom moved and the spins started along c. All the others leave it out.", "A partly filled 5f shell has several states in r²SCAN, and a calculation can end in one that is up to 0.1 eV per atom above the lowest, with another gap and another ranking of the magnetic orders. In our tests, r²SCAN's volumes for metals with moments on uranium ran from 4% too small to 7% too large.", "The moments on uranium are the spins alone, without the orbital moment, which opposes the spin and is usually as large or larger. The real moments on uranium, and their order, may be quite different, and in many such metals they vanish.", "The fillings of the 5f orbitals in these states weren't compared, so some of the difference between them may not be a coupling of the spins.", "DFT can miss strong correlation in the 5f bands of uranium, so the real states at the Fermi level may be quite different.", "r²SCAN can give a metal moments that are too large, or that the real one lacks, and can choose the wrong order."], "caution": "Some of these results are doubtful; see the notes after them.", "structure": {"cell": {"a": 4.29, "c": 6.878}, "sites": [["U", "1a", 0, 0, 0], ["Rh", "1b", 0, 0, 0.5], ["Ga", "1c", 0.5, 0.5, 0], ["Ga", "4i", 0, 0.5, 0.3041]], "relaxed_in": "r²SCAN", "starting_structure": "a calculated one from the Materials Project"}, "values": {"magnetic_order": "antiferromagnetic", "kind_of_order_is_decided_in_this_method": true, "net_moment_μB_per_formula_unit": 0.0, "site_moments_μB": {"U": [2.21, -2.21]}, "with_spin_orbit": {"sizes_of_spin_moments_μB": {"U": 2.07}}, "without_it_on_the_same_k_points": {"sizes_of_spin_moments_μB": {"U": 2.21}}, "list_of_orders": [{"order": "the ground state's order (spins opposed in all of the U–U pairs at 4.30 Å and all at 6.88 Å)", "energy_meV_per_magnetic_atom": -96}, {"order": "spins opposed in all of the U–U pairs at 4.30 Å and none at 6.88 Å", "energy_meV_per_magnetic_atom": -83}, {"order": "spins opposed in half of the U–U pairs at 4.30 Å and all at 6.88 Å", "energy_meV_per_magnetic_atom": -61}, {"order": "spins opposed in half of the U–U pairs at 4.30 Å and none at 6.88 Å", "energy_meV_per_magnetic_atom": -32}, {"order": "parallel spins", "energy_meV_per_magnetic_atom": 0}]}, "measured": ["Measurements find no magnetic order, from the magnetic susceptibility (quoted by Matsumoto et al., arXiv:1307.4231, 2013)."], "ground_state": {"method": "r²SCAN", "program": "dft", "energy_above_hull_meV_per_atom": 0}, "notes_on_the_results": {"notes": ["By their coarse meshes of k-points, the list's energies can be several meV off.", "Spins are opposed in all of the U–U pairs at 4.29 Å and in none at 6.07 Å. The spins form alternating (111) layers, 2.8 Å apart.", "This is the lowest state found from seven collinear starts. The list's distances and energies, per U, are from rougher runs with fewer k-points, on the structure relaxed from parallel spins. With the two compared states relaxed and with the full k-points, this state lies 95 meV per U below parallel spins. The list leaves out further states, from −12.5 up.", "Spin–orbit coupling takes the ground state's density of states at the Fermi level from 0.38 to 0.23 per eV per atom."]}}